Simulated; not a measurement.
{"formula": "Zn3P2S8", "space_group": "P-4n2", "property": "point defect", "of": {"defect": "Cl on S's site", "site": ["S", "8i", 0.0312, 0.237, 0.3749]}, "method": {"name": "HSE06 supercell at one k-point, with the atoms held where r²SCAN left them after a search in PBEsol, and corrected for its size", "program": "VASP 6.6.1, with our DFT code for the band gap and the permittivities, and pydefect 0.10.1 for the correction"}, "notes": ["Only the nearest neighbours are listed, so longer bonds may be left out.", "The remaining notes are on the crystal's structure and ground state.", "The gap in r²SCAN is typically 20 to 30% too narrow, by our tests."], "caution": "Some of these results are doubtful; see the notes after them.", "values": {"host_band_gap_eV": 3.46, "stable_charges": [1, -1], "transition_levels": [{"charges": "+1/-1", "above_valence_band_eV": 1.78, "below_conduction_band_eV": 1.67}]}, "structure": {"cell": {"a": 7.833, "c": 9.096}, "sites": [["Zn", "2a", 0, 0, 0], ["Zn", "4h", 0, 0.5, 0.0154], ["P", "4f", 0.2423, 0.2577, 0.25], ["S", "8i", 0.0235, 0.7485, 0.8622], ["S", "8i", 0.0312, 0.237, 0.3749]], "relaxed_in": "r²SCAN", "starting_structure": "a measured one from the Crystallography Open Database"}, "ground_state": {"method": "r²SCAN", "program": "our DFT code", "energy_above_hull_meV_per_atom": 0, "magnetic_order": "none"}, "notes_on_the_results": {"notes": ["Charges from +1 to −1 were calculated, in a supercell of 52 atoms whose images lie 11.1 Å apart. There, at one mean-value k-point, away from Γ, VASP relaxed 13 defect structures with PBEsol, and then, with r²SCAN, the best at each charge that the defect held. A relaxation stops, often at its first step in the second functional, once it is predicted to gain under 4 meV more in the first or 8 meV in the second, and that gain is counted. One that runs out of steps may have up to 50 meV left. The size correction (after Kumagai and Oba) uses a static permittivity of 8.0 to 9.2 by axis. Of two sites it is on the one that is lowest at a charge of +1, by 0.19 eV in PBEsol. Its other charges were started only there, and on another site its levels may differ.", "VASP then ran HSE06 on three of the defect's structures and on the perfect cell, with the atoms held. Those are the states that were stable in r²SCAN or might become so, and the hybrid hasn't tested any other charge. The valence-band top is the perfect cell's highest level, moved by r²SCAN's step from its k-point to the true top, and the gap of 3.5 eV is HSE06's by our DFT code.", "As the Fermi level rises through the gap, the defect's charge goes from +1 to −1. (+1/−1) lies 1.78 eV above the valence-band top and 1.67 eV below the conduction-band bottom. It takes more than one electron at once (negative U), and there the charge 0 lies 0.12 eV higher.", "Counting from the valence-band top, the study from r²SCAN's energies, in the same gap, has (+1/−1) at 1.73 eV.", "At a charge of +1, it has 1 P at 2.11 Å and 1 Zn at 2.59 Å, where S had 1 P at 2.01 Å and 1 Zn at 2.30 Å. At a charge of −1, it has 1 Zn at 2.21 Å, where S had 1 P at 2.01 Å and 1 Zn at 2.30 Å (of which 1 P is now 2.99 Å away), and lies 1.3 Å off the site.", "HSE06 often makes so wide a gap too narrow, by a few tenths of an eV or, in the widest, by over 2 eV, so levels may lie further from one edge or both than is given, and one just inside the true gap may be missed."], "on_the_method": {"known_error": "Twenty donors' levels were 0.13 eV from measured ones on average, but the eight deeper than 0.1 eV were 0.3 off and the worst 1.2."}}, "run_times": {"this_property": ["Our DFT code, r²SCAN single point (26 atoms, 3×3×3 k-mesh): 17 s on 4 vCPUs (AMD EPYC).", "Our DFT code, HSE06 single point with band energies (26 atoms, 3×3×3 k-mesh, bands at 1 k-point): 2.6 min on 16 vCPUs (AMD EPYC).", "Our DFT code, r²SCAN single point with band energies (26 atoms, 32 k-points, bands at 4 k-points): 17 s on 4 vCPUs (AMD EPYC).", "Our DFT code, r²SCAN DFPT Γ-point phonons, permittivity and Born charges with their ground state (26 atoms, 36 k-points, further k-points of its own for the field's response): 1.7 min on 16 vCPUs (AMD EPYC).", "pydefect, finite-size charge corrections, 14 runs: 2 to 3 s each on 4 vCPUs, summing to 34 s.", "Its runs, timed or not, include those on the perfect crystal, and the semilocal search for the defect's structures."]}}